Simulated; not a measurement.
{"formula": "Na2Ti2Sb2O", "space_group": "I4/mmm", "property": "relaxed structure and ground state", "method": {"name": "rVV10", "program": "VASP 6.6.1", "in_general": "The crystal is relaxed with density functional theory in VASP, a plane-wave PAW code, using rVV10, a nonlocal van der Waals functional, with spin. DFT starts from a learned potential's guess (PET-MAD or PET-OMat) where that lies near the starting structure, and from the starting structure too where the guess goes far. A few collinear magnetic orders are tried wherever a moment survives, and the relaxation keeps the starting symmetry unless such an order lowers it. All this is at 0 K, for perfectly ordered crystals, without zero-point energy, spin–orbit coupling or a Hubbard U. VASP gives the energies, forces and stresses, and our own optimiser moves the atoms and the cell, with the stress corrected for the finite cutoff.", "caveats": ["The ground state's runs didn't search the filling of the open d or f shell, so a state of lower energy, perhaps with a gap, may have been missed."]}, "values": {"volume_Å3_per_atom": 20.76, "density_g_per_cm3": 4.58, "formation_energy_eV_per_atom": -1.114, "band_gap_eV": 0.0, "magnetic_order": "antiferromagnetic", "net_spin_moment_μB_per_formula_unit": 0.0, "largest_atomic_spin_moment_μB": 0.31}, "structure": {"cell": {"a": 4.174, "c": 16.682}, "sites": [["Na", "4e", 0, 0, 0.1827], ["Ti", "4c", 0, 0.5, 0], ["Sb", "4e", 0, 0, 0.3772], ["O", "2a", 0, 0, 0]], "relaxed_in": "rVV10", "starting_structure": "a measured one from the Crystallography Open Database", "before_relaxation": {"space_group": "I4/mmm", "cell": {"a": 4.153, "c": 16.56}, "sites": [["Na", "4e", 0, 0, 0.1812], ["Ti", "4c", 0, 0.5, 0], ["Sb", "4e", 0, 0, 0.3785], ["O", "2a", 0, 0, 0]]}}, "measured": ["Measured at an unlisted temperature: a = 4.153 Å and c = 16.560 Å (Ozawa et al., Journal of Solid State Chemistry 153, 275, 2000; COD 1521710). The relaxed volume is 1.8% larger. In the measured cell, the relaxed fractional coordinates put every atom within 0.03 Å of its measured place."], "notes_on_the_results": {"notes": ["Relaxed Na₂Ti₂Sb₂O: space group I4/mmm, 7 atoms in the primitive cell, 20.76 Å³ per atom, 4.58 g/cm³", "Neighbours: Na has 1 O at 3.05 Å and 5 Sb (4 at 3.12 and 1 at 3.25 Å). Ti has 2 O at 2.09 Å (180° apart), 4 Sb at 2.92 Å and 4 Ti at 2.95 Å. Sb has 4 Ti at 2.92 Å and 5 Na (4 at 3.12 and 1 at 3.25 Å). O has 4 Ti at 2.09 Å and 2 Na at 3.05 Å [OTi₄ square]. The shortest Na–Ti distance is 3.69 Å and Na–Na 3.71 Å.", "Formation energy: −1.114 eV per atom, from bcc Na (space group Im-3m), hcp Ti (space group P6_3/mmc), rhombohedral Sb (space group R-3m) and O₂ molecules.", "Magnetism: antiferromagnetic, with no net moment. Spins are opposed in half of the Ti–Ti pairs at 2.95 Å and in half at 4.17 Å. The spins form (101) layers 2.0 Å apart, two up and two down. The pairs that O bridges at over 140° are Ti–O–Ti at 4.17 Å (180°), half opposed. The moments within atomic spheres, whose radii are about 0.4 of each atom's shortest bond and so grow with it, are Ti ±0.31 and ±0.26 μB. DFT often gives a metal weak moments that the real one lacks, so these may not be real.", "This is the lowest state found from nine collinear starts. On the structure relaxed from parallel spins, rougher runs with fewer k-points give the states these energies in meV per Ti, by the share of Ti–Ti pairs that are opposed: this order (half at 2.95 Å and half at 4.17 Å), −4.5; parallel, 0; no moments, +1.8. With each relaxed and with the full k-points, this state lies 9.1 meV per Ti below parallel spins.", "This order strains the crystal by up to 1.2% and shifts atoms by up to 0.02 Å, which is averaged out in the structure above. Before that averaging, half of Ti has 2 O at 2.06 Å and half has 2 O at 2.11 Å.", "Band gap (rVV10): none, as the valence and conduction bands overlap, by at least 0.30 eV. The density of states at the Fermi level, averaged over about 0.1 eV, is 0.22 per eV per atom."]}, "run_times": {"this_calculation": ["VASP, rVV10 single point, 14 runs: from 43 s (7 atoms, 243 k-points, light settings) to 7.0 min (14 atoms, 100 k-points, spin-polarised, light settings) on 16 vCPUs, summing to 37 min.", "VASP, rVV10 single point (28 atoms, 50 k-points, spin-polarised, light settings): 10 min on 32 vCPUs (Intel Xeon).", "The learned potential PET-OMat, finite-difference Hessian to precondition DFT's relaxation, 7 runs: from 8 s (7 atoms) to 11 s (14 atoms) on 4 vCPUs (Intel Xeon), summing to 64 s.", "VASP, rVV10 relaxation, 7 runs: from 3.6 min (7 atoms, 147 k-points, spin-polarised, 4 steps) to 50 min (14 atoms, 288 k-points, spin-polarised, 3 steps) on 16 vCPUs, summing to 2.1 h.", "VASP, rVV10 single point with band energies (14 atoms, 288 k-points, bands at 224 k-points, spin-polarised): 41 min on 16 vCPUs (AMD EPYC).", "Together these used 60 vCPU-hours."]}}